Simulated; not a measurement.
{"formula": "Th2Os2Ge2C", "space_group": "C2/m", "property": "band gap", "method": {"name": "HSE06, without phonons or spin–orbit coupling", "program": "dft", "known_error": "In our tests HSE06 closed several narrow gaps, of up to 0.3 eV, and an optical one of 0.75 eV. A zero can also be false where the real crystal has a lower symmetry."}, "structure": {"cell": {"a": 11.332, "b": 4.179, "c": 7.185, "beta": 128.83}, "sites": [["Th", "4i", 0.4412, 0, 0.7026], ["Os", "4i", 0.1928, 0, 0.0759], ["Ge", "4i", 0.1673, 0, 0.7008], ["C", "2a", 0, 0, 0]], "relaxed_in": "r²SCAN", "starting_structure": "a calculated one from the Alexandria database"}, "values": {"band_gap_eV": 0.0, "band_gap_with_spin_orbit_eV": null}, "ground_state": {"method": "r²SCAN", "program": "dft", "energy_above_hull_meV_per_atom": 0, "band_gap_eV": 0.0, "band_gap_with_spin_orbit_eV": 0.0, "magnetic_order": "none"}, "notes_on_the_results": {"notes": ["HSE06 with spin–orbit coupling wasn't run, since so plain a metal would have no gap with it either."]}, "run_times": {"this_property": ["HSE06 single point with band energies (7 atoms, 135 k-points, bands at 12 k-points): 28 s on 16 vCPUs (Intel Xeon)."]}}